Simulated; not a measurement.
{"material": "amorphous SiO₂/largely crystalline HfO₂ with an oxide layer of 50% Ca and 50% Dy", "family": "dipole layers between amorphous silica and largely crystalline hafnia", "design": {"dopant": "Ca", "codopant": "Dy", "share": 50}, "added_cations_1e14_per_cm2": {"Ca": 3.63, "Dy": 3.63}, "method": "Learned potentials made this structure. NEP89 quenched the two films, and PET-MAD relaxed them, and then, with every mass set to 25 u, melted the middle of the stack at 5000 K, held it at 3200 K for 4.5 ps, cooled it to 1400 K in 9 ps and then to 100 K, and relaxed it. r²SCAN in our DFT code at 500 eV (PAW, Γ point, dipole correction) then relaxed it for up to 12 steps, towards 0.12 eV/Å. Atoms tagged 0 stayed where the potentials put them, and those tagged 2 moved as one body. The undoped stacks' and crystalline oxides' values were calculated beforehand in our DFT code, with the same PAW files. A threshold shift is the vacuum step of a blank, which is the same stack with a layer of HfO₂, less this stack's. The learned potential is poor for open 4f shells, so it melted Y in place of Dy, and only the DFT relaxation tells the two apart. There Dy is trivalent, with its 4f electrons held in the core, so their levels are left out of the gap.", "check_against_measurements": "This method missed its check: for six elements, differences between mean shifts were 0.32 V off, where 0.25 was allowed and predicting no change gives 0.44. That supports a large change's direction, and not its size. The other quantities are unchecked. No measured shift was compared for Ca. Measured with Dy alone, in other stacks: about −0.25 V from a 1 nm cap, of which an unknown share reached the interface (Van Elshocht et al., Journal of Vacuum Science and Technology B 27, 209, 2009).", "limits": "There is no silicon channel, gate metal or fixed charge, and the layer was put at the interface by hand. The potentials have no explicit long-range electrostatics. PET-MAD's energies favour large dipoles more than r²SCAN's do, so it probably exaggerates differences between layers. The slab's free faces can set its gap. The melt's height is fixed by an assumed volume for each oxide, which the added thickness mostly repeats.", "note": "This is one small glass. Its step scatters from glass to glass by 0.6 to 1.2 V, depending on the layer, so only the mean of many is a prediction. A state's shares are as our DFT code divides it among the atoms, and another division would give other shares.", "caution": "Some of these results are doubtful; see the notes after them.", "zero_of_the_shifts": "The blank only adds HfO₂ to HfO₂, which should shift nothing, yet its vacuum step lies 0.26 ± 0.05 V from that of the stack with no layer, for an unknown cause. So the zero of these shifts is unsure by about that much, and those from the blank were mostly more negative than the measured ones.", "threshold_shift_of_all_cells_V": {"mean": -0.68, "standard_error": 0.082, "cells": 128, "mean_from_the_stack_with_no_layer": -0.415}, "r2SCAN": {"vacuum_step_hafnia_less_silica_eV": -1.999, "slab_gap_eV": 3.692, "highest_filled_state_shares": {"O": 0.93, "Si": 0.04, "Hf": 0.0, "Dy": 0.0, "Ca": 0.03}, "lowest_empty_state_shares": {"O": 0.4, "Si": 0.0, "Hf": 0.6, "Dy": 0.0, "Ca": 0.0}, "threshold_shift_V": 1.225, "largest_force_left_eV_per_angstrom": 0.087, "dopants": {"Ca": {"effective_coordination_number": 3.71, "oxygen_bond_angstrom": 2.262, "share_of_its_oxygens_on_Si": 0.81, "share_of_its_oxygens_on_Hf": 0.19}, "Dy": {"effective_coordination_number": 5.37, "oxygen_bond_angstrom": 2.268, "share_of_its_oxygens_on_Si": 0.53, "share_of_its_oxygens_on_Hf": 0.47}}, "Si_O_Si_bridges": 40, "oxygens_on_one_Si": 16, "O_O_bonds": 0}, "structure_from_the_learned_potentials": {"cell_angstrom": [10.5, 10.5, 29.0], "elements": "O O O O O O Si O O O O Si O Si O O O O O O Si Si O O O Si O O Si Si O O Si O O O Si Si O O O Si O Si O Si O O O O O Si Si Si O O Si Si O Si O Si O Si O O O Si O O O Si O O O Hf O O O Hf Hf Hf O O O Hf Hf O O O O O O O O O O O Hf O O Hf O Hf O Hf O O Hf Hf O O Hf O O Hf Hf Hf O O O O O Hf Hf Hf O O O O O O Hf O O O Hf Hf O O Hf Hf O O Dy O O Dy O O O O Ca O Dy Ca O O Ca Ca Dy O", "tags": "100011010110110101000100011010111101001101001011100110001101101100100010121122221211212212122221111112212112212121122112222121111212211211122212111111111111111111", "positions_angstrom": [[2.123, 5.458, 14.148], [0.661, 9.747, 8.197], [6.392, 0.08, 5.933], [7.056, 6.276, 7.822], [8.748, 0.128, 13.809], [6.703, 4.38, 9.792], [3.548, 4.322, 8.444], [1.798, 10.085, 14.509], [1.014, 5.761, 5.574], [1.11, 9.715, 10.834], [5.4, 6.923, 13.798], [2.032, 4.522, 5.873], [3.348, 6.801, 11.852], [5.624, 10.301, 12.489], [0.21, 8.219, 6.079], [8.833, 1.98, 9.477], [8.786, 9.761, 6.922], [3.448, 5.356, 9.681], [6.623, 9.384, 8.347], [3.448, 2.837, 9.092], [7.683, 5.137, 8.753], [4.887, 7.23, 12.291], [4.848, 4.446, 7.475], [6.923, 8.059, 5.997], [3.56, 4.6, 5.222], [10.41, 5.627, 9.429], [5.844, 6.271, 11.357], [0.083, 6.417, 7.986], [1.475, 10.449, 9.481], [8.781, 2.547, 7.947], [6.883, 0.442, 11.686], [2.072, 4.406, 11.811], [2.008, 9.058, 15.745], [1.504, 7.583, 15.303], [0.452, 0.403, 5.819], [9.963, 2.105, 11.777], [10.4, 6.648, 6.376], [6.131, 1.59, 6.5], [0.076, 3.991, 9.721], [6.095, 10.063, 14.047], [1.228, 3.154, 5.424], [2.038, 4.042, 13.392], [7.602, 1.926, 7.059], [0.953, 1.858, 6.386], [1.06, 6.297, 10.375], [5.069, 4.354, 5.868], [8.821, 5.874, 9.732], [5.103, 8.838, 11.948], [5.112, 3.614, 11.676], [2.431, 1.623, 6.995], [10.278, 2.245, 7.44], [10.306, 2.461, 10.247], [4.73, 2.547, 12.852], [3.51, 1.493, 8.187], [5.62, 2.829, 5.548], [5.017, 1.381, 7.653], [7.62, 9.93, 14.743], [6.308, 4.707, 11.356], [8.871, 6.285, 5.889], [2.492, 5.744, 10.949], [0.964, 1.514, 9.671], [7.275, 6.494, 6.231], [7.498, 4.506, 12.445], [0.866, 6.171, 14.926], [2.263, 4.556, 7.485], [8.531, 4.134, 7.815], [4.452, 0.98, 12.441], [10.399, 9.663, 6.752], [6.222, 5.468, 5.476], [3.064, 0.186, 8.996], [9.959, 6.184, 14.151], [7.186, 9.444, 6.812], [9.014, 9.47, 18.509], [4.028, 10.234, 23.766], [7.402, 0.311, 16.139], [9.446, 7.916, 19.636], [9.264, 2.588, 21.765], [7.524, 7.794, 23.721], [7.53, 10.237, 23.769], [5.776, 3.835, 23.349], [5.782, 2.828, 19.668], [7.527, 1.177, 22.244], [9.16, 1.536, 18.146], [7.513, 1.402, 20.127], [4.026, 2.541, 23.716], [0.375, 0.332, 18.214], [4.03, 6.421, 22.243], [9.277, 0.057, 21.955], [2.369, 4.05, 18.068], [4.025, 4.984, 23.774], [0.691, 9.184, 19.652], [2.27, 2.581, 21.763], [0.531, 4.981, 23.778], [9.272, 7.835, 21.763], [5.779, 0.058, 21.951], [7.531, 4.06, 19.627], [9.372, 4.06, 17.774], [5.602, 4.126, 17.881], [2.303, 2.662, 19.637], [7.496, 7.024, 19.956], [0.512, 3.942, 19.791], [5.78, 9.086, 23.341], [5.773, 2.585, 21.76], [3.971, 5.266, 18.507], [7.526, 4.986, 23.778], [9.256, 2.864, 19.637], [2.24, 1.154, 18.303], [0.521, 2.539, 23.719], [9.274, 3.836, 23.353], [5.595, 7.948, 19.6], [5.779, 5.306, 21.959], [4.123, 1.476, 20.066], [7.527, 6.424, 22.248], [4.039, 6.604, 20.127], [2.318, 6.612, 18.164], [2.281, 9.083, 23.341], [0.531, 6.418, 22.246], [7.565, 0.286, 18.185], [7.33, 5.404, 16.104], [2.286, 7.83, 21.756], [7.52, 2.543, 23.721], [4.034, 7.792, 23.714], [9.279, 5.309, 21.966], [2.257, 7.984, 19.663], [4.027, 1.172, 22.241], [0.608, 5.34, 18.325], [0.55, 6.622, 20.102], [6.132, 9.369, 18.316], [0.444, 1.45, 20.092], [0.536, 7.789, 23.713], [6.029, 1.613, 18.087], [2.279, 5.303, 21.956], [9.278, 9.088, 23.346], [3.861, 9.098, 19.489], [9.336, 6.563, 18.159], [0.529, 10.23, 23.772], [7.512, 5.487, 18.056], [10.086, 3.305, 15.901], [4.047, 3.966, 19.99], [2.275, 0.055, 21.952], [0.526, 1.171, 22.246], [2.277, 3.835, 23.349], [0.605, 5.181, 16.231], [5.78, 7.834, 21.756], [8.068, 2.208, 12.982], [7.692, 8.329, 15.016], [5.611, 6.672, 18.014], [4.189, 0.247, 17.901], [5.978, 2.546, 13.864], [0.887, 3.182, 14.161], [4.323, 1.63, 16.18], [0.47, 1.71, 16.487], [2.382, 1.614, 15.281], [1.076, 9.444, 17.01], [6.15, 2.628, 16.07], [7.84, 10.221, 9.8], [3.552, 9.108, 16.315], [8.401, 2.92, 15.017], [0.404, 10.424, 12.802], [5.436, 8.024, 15.762], [7.801, 6.187, 14.173], [3.366, 3.073, 13.608]]}, "structure_after_r2SCAN": {"cell_angstrom": [10.5, 10.5, 29.0], "elements": "O O O O O O Si O O O O Si O Si O O O O O O Si Si O O O Si O O Si Si O O Si O O O Si Si O O O Si O Si O Si O O O O O Si Si Si O O Si Si O Si O Si O Si O O O Si O O O Si O O O Hf O O O Hf Hf Hf O O O Hf Hf O O O O O O O O O O O Hf O O Hf O Hf O Hf O O Hf Hf O O Hf O O Hf Hf Hf O O O O O Hf Hf Hf O O O O O O Hf O O O Hf Hf O O Hf Hf O O Dy O O Dy O O O O Ca O Dy Ca O O Ca Ca Dy O", "tags": "100011010110110101000100011010111101001101001011100110001101101100100010121122221211212212122221111112212112212121122112222121111212211211122212111111111111111111", "positions_angstrom": [[2.204, 5.454, 14.057], [0.661, 9.747, 8.197], [6.392, 0.08, 5.933], [7.056, 6.276, 7.822], [8.795, 0.13, 13.629], [6.7, 4.353, 9.754], [3.548, 4.322, 8.444], [1.887, 10.134, 14.389], [1.014, 5.761, 5.574], [1.115, 9.705, 10.808], [5.458, 6.947, 13.692], [2.032, 4.522, 5.873], [3.361, 6.832, 11.806], [5.644, 10.316, 12.359], [0.21, 8.219, 6.079], [8.853, 2.005, 9.483], [8.786, 9.761, 6.922], [3.457, 5.393, 9.642], [6.623, 9.384, 8.347], [3.448, 2.837, 9.092], [7.683, 5.137, 8.753], [4.911, 7.254, 12.2], [4.848, 4.446, 7.475], [6.923, 8.059, 5.997], [3.56, 4.6, 5.222], [10.416, 5.638, 9.424], [5.853, 6.289, 11.255], [0.083, 6.417, 7.986], [1.483, 10.447, 9.465], [8.781, 2.547, 7.947], [6.891, 0.482, 11.562], [2.099, 4.413, 11.721], [2.104, 9.078, 15.592], [1.577, 7.614, 15.137], [0.452, 0.403, 5.819], [10.028, 2.155, 11.749], [10.4, 6.648, 6.376], [6.131, 1.59, 6.5], [0.112, 4.008, 9.686], [6.155, 10.061, 13.902], [1.228, 3.154, 5.424], [2.083, 4.048, 13.29], [7.602, 1.926, 7.059], [0.953, 1.858, 6.386], [1.054, 6.33, 10.37], [5.069, 4.354, 5.868], [8.824, 5.863, 9.738], [5.127, 8.853, 11.828], [5.088, 3.644, 11.598], [2.431, 1.623, 6.995], [10.278, 2.245, 7.44], [10.344, 2.484, 10.214], [4.744, 2.543, 12.744], [3.51, 1.493, 8.187], [5.62, 2.829, 5.548], [5.017, 1.381, 7.653], [7.685, 9.93, 14.571], [6.294, 4.721, 11.296], [8.871, 6.285, 5.889], [2.502, 5.782, 10.902], [0.98, 1.514, 9.646], [7.275, 6.494, 6.231], [7.492, 4.521, 12.37], [0.93, 6.204, 14.764], [2.263, 4.556, 7.485], [8.531, 4.134, 7.815], [4.46, 0.98, 12.332], [10.399, 9.663, 6.752], [6.222, 5.468, 5.476], [3.064, 0.186, 8.996], [10.042, 6.219, 13.96], [7.186, 9.444, 6.812], [9.118, 9.517, 18.346], [4.134, 10.274, 23.561], [7.483, 0.314, 15.959], [9.555, 7.952, 19.439], [9.371, 2.628, 21.559], [7.631, 7.834, 23.515], [7.636, 10.277, 23.563], [5.882, 3.876, 23.143], [5.881, 2.868, 19.472], [7.633, 1.217, 22.038], [9.244, 1.574, 17.946], [7.618, 1.438, 19.933], [4.132, 2.582, 23.51], [0.467, 0.36, 18.034], [4.137, 6.462, 22.037], [9.384, 0.098, 21.749], [2.469, 4.071, 17.855], [4.131, 5.025, 23.569], [0.795, 9.213, 19.483], [2.377, 2.622, 21.558], [0.637, 5.021, 23.573], [9.379, 7.876, 21.558], [5.886, 0.099, 21.746], [7.624, 4.1, 19.463], [9.427, 4.097, 17.614], [5.717, 4.16, 17.696], [2.405, 2.692, 19.421], [7.602, 7.045, 19.754], [0.612, 3.966, 19.582], [5.886, 9.127, 23.135], [5.88, 2.625, 21.555], [4.072, 5.294, 18.296], [7.632, 5.026, 23.573], [9.344, 2.892, 19.443], [2.346, 1.176, 18.105], [0.627, 2.579, 23.514], [9.381, 3.876, 23.148], [5.696, 7.969, 19.396], [5.885, 5.346, 21.753], [4.232, 1.507, 19.857], [7.634, 6.465, 22.043], [4.139, 6.63, 19.92], [2.414, 6.635, 17.962], [2.387, 9.124, 23.136], [0.638, 6.459, 22.041], [7.665, 0.318, 17.982], [7.447, 5.408, 15.931], [2.393, 7.871, 21.551], [7.626, 2.583, 23.516], [4.141, 7.832, 23.509], [9.385, 5.349, 21.761], [2.359, 8.018, 19.455], [4.133, 1.213, 22.036], [0.714, 5.376, 18.135], [0.656, 6.652, 19.9], [6.242, 9.397, 18.138], [0.543, 1.482, 19.89], [0.642, 7.83, 23.508], [6.14, 1.647, 17.9], [2.385, 5.344, 21.751], [9.384, 9.128, 23.141], [3.965, 9.117, 19.283], [9.446, 6.609, 17.963], [0.635, 10.271, 23.566], [7.641, 5.509, 17.884], [10.126, 3.314, 15.741], [4.14, 4.002, 19.781], [2.382, 0.096, 21.747], [0.633, 1.211, 22.04], [2.383, 3.875, 23.143], [0.626, 5.218, 16.062], [5.886, 7.874, 21.551], [8.079, 2.198, 12.821], [7.783, 8.336, 14.852], [5.708, 6.707, 17.807], [4.31, 0.284, 17.721], [6.01, 2.539, 13.726], [0.914, 3.211, 14.047], [4.441, 1.652, 16.009], [0.544, 1.745, 16.338], [2.468, 1.647, 15.193], [1.175, 9.448, 16.866], [6.256, 2.69, 15.91], [7.903, 10.243, 9.729], [3.647, 9.136, 16.152], [8.456, 2.882, 14.859], [0.465, 10.495, 12.726], [5.534, 8.044, 15.643], [7.875, 6.215, 14.003], [3.39, 3.064, 13.514]]}, "notes_on_the_results": {"known_limit": "Where our DFT code holds a lanthanide's 4f shell in the core, it uses pslibrary's PAW files with an added f projector. That projector was set by agreement with VASP, so a repeat in VASP isn't wholly independent. "}, "run_times": ["melt and quench of 2 cells with the learned potential PET-MAD, 64 runs (162 atoms): 2,986 to 5,353 s each on 4 vCPUs (AMD EPYC, Intel Xeon).", "r²SCAN relaxation in our DFT code, 128 runs (162 atoms): 137 to 1,012 s each on 16 vCPUs (AMD EPYC, Intel Xeon).", "HSE06 single point in our DFT code, 4 runs (162 atoms): 480 to 729 s each on 16 vCPUs (AMD EPYC)."]}